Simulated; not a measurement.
{"formula": "Ag2GaAlSe4", "space_group": "I-4", "property": "surface energy and band edges", "of": {"face": "(1 0 2)", "terminations": ["half a plane of Se, with Se at 1.74 Å beneath it as cut", "half a plane of Se, with Ag2GaAlSe2 at 0.15 Å beneath it as cut"]}, "method": {"name": "r²SCAN+rVV10 on a slab", "program": "dft"}, "notes": ["The cut leaves half of one plane on each side, and a face that ends in a whole plane can have very different values.", "The cut breaks 5.2 Ag–Se (2.64 Å), 2.6 Ga–Se (2.41 Å) and 1.5 Al–Se (2.39 Å) bonds per nm², for the two new faces together.", "The slab's two sides differ, so its energy and stress are their means, and any pair of numbers is in the order of the terminations.", "The slab is bare and stoichiometric. A learned potential (PET-OMat) chose its cut.", "The remaining notes are on the crystal's structure and ground state.", "r²SCAN+rVV10 puts Cu's and Ag's filled d levels too high, so such a compound's gap is typically 0.6 to 1.1 eV too narrow, and can close."], "caution": "Some of these results are doubtful; see the notes after them.", "structure": {"cell": {"a": 5.985, "c": 10.886}, "sites": [["Ag", "2a", 0, 0, 0], ["Ag", "2c", 0, 0.5, 0.25], ["Ga", "2b", 0, 0, 0.5], ["Al", "2d", 0, 0.5, 0.75], ["Se", "8g", 0.2163, 0.2509, 0.6259]], "relaxed_in": "r²SCAN+rVV10", "starting_structure": "a calculated one from the Open Quantum Materials Database", "slab": {"atoms": 144, "thickness_A": 18.1, "surface_cell": {"a": 5.98, "b": 32.36, "gamma": 90.0}}}, "values": {"mean_surface_energy_J_per_m2": null, "ionisation_energy_eV": null, "electron_affinity_eV": null}, "ground_state": {"method": "r²SCAN+rVV10", "program": "dft", "energy_above_hull_meV_per_atom": 1, "magnetic_order": "none"}, "notes_on_the_results": {"notes": ["As cut, the slab has an electric field inside, from a polar cut or from charge that passes between its sides, and it wasn't relaxed. Another termination of this face needn't have one. Such a field tilts a slab's levels, and makes its energy depend on its thickness. So its figures are unreliable, and none is given as a value."], "on_the_method": {"known_error": "None applies, since it gives no value."}}, "run_times": {"this_property": ["The learned potential PET-OMat, first guess at the structure, which DFT may not use (8 atoms): 8 s on 4 vCPUs (AMD EPYC).", "The learned potential PET-OMat, screening and relaxations of candidate slabs, 3 runs (at most 128 atoms): from 72 s (1 face) to 8.1 min (14 faces) on 16 vCPUs, summing to 11 min.", "r²SCAN+rVV10 single point, 17 runs: from 7 s (16 atoms, 48 k-points) to 13 min (144 atoms, 20 k-points, cell with vacuum) on 16 vCPUs (AMD EPYC), summing to 25 min.", "r²SCAN+rVV10 single point, 6 runs: from 11 s (8 atoms, 54 k-points) to 32 s (24 atoms, 6 k-points, cell with vacuum) on 4 vCPUs (AMD EPYC), summing to 2.1 min.", "r²SCAN+rVV10 relaxation in a fixed cell, 8 runs (cell with vacuum): from 18 s (24 atoms, 9 k-points, 4 steps) to 83 s (72 atoms, 3 k-points, 8 steps) on 16 vCPUs (AMD EPYC), summing to 5.6 min.", "r²SCAN+rVV10 single point with band energies, 4 runs (cell with vacuum): from 58 s (32 atoms, 12 k-points, bands at 29 k-points) to 3.7 min (72 atoms, 8 k-points, bands at 22 k-points) on 16 vCPUs (AMD EPYC), summing to 7.1 min.", "r²SCAN+rVV10 single point with band energies, 2 runs (8 atoms, bands at 1 k-point): 7 s (32 k-points) and 9 s (75 k-points) on 4 vCPUs (AMD EPYC).", "HSE06 single point with band energies (8 atoms, 75 k-points, bands at 2 k-points): 35 s on 16 vCPUs (AMD EPYC).", "HSE06 single point, 4 runs (cell with vacuum): from 4.5 min (24 atoms, 4 k-points) to 19 min (48 atoms, 3 k-points) on 16 vCPUs (AMD EPYC), summing to 38 min.", "Together these used 23 vCPU-hours.", "These runs were for 5 cuts of its faces together."]}}